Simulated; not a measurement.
{"formula": "Zr2Cu4Zn5", "space_group": "Fmmm", "property": "Bader charges", "method": {"name": "r²SCAN, with Bader's analysis of the density", "program": "our DFT code", "known_error": "In our tests on over 100 crystals, our DFT code's and VASP's mean charges of an element differed by 0.01 e in the median, and by about 0.3 e at most, in perchlorates, where our DFT code's match a calculation with all the electrons."}, "notes": ["Sites are numbered by element in the order of the structure's list, and are given only where an element's atoms differ by 0.05 e or more.", "A Bader charge is not an oxidation state: in a salt it's usually smaller, and in an alloy it also counts how the atoms share the space.", "Our own script averages the atoms' charges, and gives any maximum of the density on a bond between two like atoms of a non-metal or metalloid to those atoms.", "Electrons between the atoms, as in an electride, count as an atom's unless the density has a maximum there."], "values": {"mean_charges_e": {"Zr": 1.56, "Cu": -0.54, "Zn": -0.19}, "charges_of_unlike_sites_e": {"Zn1": -0.22, "Zn2": -0.29, "Zn3": -0.08}, "mean_basin_volumes_Å3": {"Zr": 15.8, "Cu": 15.3, "Zn": 14.9}}, "structure": {"cell": {"a": 5.002, "b": 8.282, "c": 16.143}, "sites": [["Zr", "8i", 0, 0, 0.3867], ["Cu", "16m", 0, 0.158, 0.1309], ["Zn", "4a", 0, 0, 0], ["Zn", "8e", 0.25, 0.25, 0], ["Zn", "8f", 0.25, 0.25, 0.25]], "relaxed_in": "r²SCAN", "starting_structure": "a calculated one from the Alexandria database"}, "ground_state": {"method": "r²SCAN", "program": "our DFT code", "energy_above_hull_meV_per_atom": 78, "magnetic_order": "none"}, "run_times": {"this_property": ["Our DFT code, r²SCAN single point with Bader charges (11 atoms, 600 k-points): 24 s on 16 vCPUs (Intel Xeon)."]}}